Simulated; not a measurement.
{"formula": "TlYFeCl6", "space_group": "C2", "property": "effective masses", "method": {"name": "r²SCAN+U+rVV10 without spin–orbit coupling or phonons, as the bare bands' conductivity masses, averaged over each edge's carriers at 300 K", "program": "The DFT code and BoltzTraP2 26.3.1"}, "notes": ["A carrier's mass is the harmonic mean over directions.", "The distance to the next band is the least at one k-point, among the states within 0.1 eV of the edge.", "A density-of-states mass is that of one band with both spins which would hold as many carriers.", "Spin–orbit coupling on its heavy atoms can change the masses markedly.", "The moments are held in their order, which a real crystal may have lost at 300 K. Another order, even of nearly the same energy, can halve or double a heavy mass.", "Values are capped at 50 mₑ. A heavier mass is only rough, and the interpolation's noise can make it far too light.", "These masses can depend strongly on the U, and with the same U two codes differed by a quarter in one of our tests. Real carriers in such a crystal may hop as small polarons, which are left out.", "Coordinates of k are in the reciprocal axes of the conventional cell.", "The remaining notes are on the crystal's structure and ground state.", "The crystal's structure is within 0.1 Å of space group P312.", "In our tests on five chlorides and bromides, the gap in r²SCAN with a U was up to 1.5 eV too narrow.", "r²SCAN+U+rVV10 can choose the wrong magnetic order, or give one to a crystal that really has none.", "With a U, an order of the d orbitals can distort a crystal far more than it really does."], "caution": "Some of these results are doubtful; see the notes after them.", "structure": {"cell": {"a": 6.688, "b": 11.566, "c": 6.779, "beta": 90.3}, "sites": [["Tl", "2a", 0, 0, 0], ["Y", "2b", 0, 0.3309, 0.5], ["Fe", "2b", 0, 0.6663, 0.5], ["Cl", "4c", 0.1261, 0.5077, 0.7149], ["Cl", "4c", 0.1732, 0.8097, 0.714], ["Cl", "4c", 0.1987, 0.1838, 0.7214]], "relaxed_in": "r²SCAN+U+rVV10 (U = 2.5 eV on Fe)", "starting_structure": "a calculated one from the Alexandria database"}, "values": {"electron_mass_mₑ": 12, "electron_masses_by_direction_mₑ": {"at 15° from [101]": 5.4, "at 14° from [10−1]": 25, "along b": "over 50"}, "electron_density_of_states_mass_mₑ": 8.4, "effective_density_of_conduction_states_at_300_K_per_cm3": 6.1e+20, "conduction_bottom_at": "near k = (0.67, 0, −0.22)", "distance_to_the_next_conduction_band_of_its_spin_eV": 0.14, "distance_to_the_conduction_bottom_of_the_other_spin_eV": 1.02, "hole_mass_mₑ": 17, "hole_masses_by_direction_mₑ": {"along a": 8.0, "normal to the ab plane": 43, "along b": 43}, "hole_density_of_states_mass_mₑ": 9.5, "effective_density_of_valence_states_at_300_K_per_cm3": 7.3e+20, "valence_top_at": "near k = (0.47, 0, 0.31)", "distance_to_the_next_valence_band_of_its_spin_eV": 0.36, "distance_to_the_valence_top_of_the_other_spin_eV": 0.24}, "ground_state": {"method": "r²SCAN+U+rVV10", "program": "dft", "energy_above_hull_meV_per_atom": 41, "magnetic_order": "ferromagnetic", "kind_of_order_is_decided_in_this_method": false}, "notes_on_the_results": {"notes": ["Electrons, whose edge lies at a point near k = (0.67, 0, −0.22): 5.38 mₑ at 15° from [101], 25.0 at 14° from [10−1] and 56 along b, with a harmonic mean of 12.3. Their density-of-states mass, that of one band with both spins which would hold as many carriers as all their valleys do, is 8.39 mₑ. At the edge's own wavevector, the next band of its spin lies 0.23 eV higher. Among the states within 0.1 eV of the edge, that vertical distance falls to about 0.14 eV. The other spin's edge lies about 1.02 eV higher.", "The remaining notes are on the crystal's structure and ground state.", "The crystal's relaxation began in space group P312 with 9 atoms in the primitive cell, and didn't keep that symmetry.", "The magnetic order is undecided, since the lowest states are too close to rank with confidence.", "The gap depends on the order: in r²SCAN+U+rVV10 and on the same k-points, another state, with opposed spins and no net moment, has a gap that is 0.08 eV wider."], "on_the_method": {"known_error": "We have no test on magnets or on bands as narrow as its electrons' and holes', whose masses depend strongly on the functional and the U, and whose real carriers often hop as small polarons."}}, "run_times": {"this_property": ["r²SCAN+U+rVV10 single point with band energies, 5 runs (9 atoms, 180 k-points, spin-polarised): from 23 s (bands at 2 k-points) to 73 s (bands at 320 k-points) on 16 vCPUs, summing to 3.9 min.", "BoltzTraP2, band interpolation and Boltzmann transport (9 atoms, 5 bands, 317 irreducible k-points): 3 s on 4 vCPUs (Intel Xeon).", "Together these used 62 vCPU-minutes."]}}